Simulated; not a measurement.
{"formula": "La2CuTiSe5", "space_group": "Cmc2_1", "property": "orbital make-up of the electronic states", "method": {"name": "r²SCAN, with Löwdin's projections of the states", "program": "our DFT code", "known_error": "In our tests on 61 crystals, our DFT code and VASP agreed within 0.05 eV on a centre and 1 point on a share nine times in ten, but another choice of orbitals often changes a share by 10 to 60% of itself, and typically moves a centre by 0.1 eV, or by 0.3 for an early metal's d and 0.7 for a metal's p."}, "notes": ["Our DFT code projects the states on free atoms' orbitals, made orthogonal by Löwdin's method, and our own script averages over energy, so counts and shares are approximate.", "A shell's centre is the mean energy of the middle 80% of its filled states, over all its element's atoms, and its marks are the means around their 10% and 90% points. Its count includes its share of the bonds, so a formally empty shell has one too.", "The shares of the highest filled and the lowest empty state are means over any states that are degenerate with them. Those within 0.3 eV can differ, since a flatter band nearby can outweigh that state.", "The rest of the states lies in shells that aren't named, such as most elements' outer s, or in no orbital, as between the atoms. Most metals' empty p shells aren't projected on, so their neighbours' counts and shares take in part of that weight.", "The d shell of La is wide enough to take in part of the neighbours' states, so its weight in the filled states can be too high.", "The f shell of La is empty in the free atom, so its count is mixed in from other states, and its weight in the filled states depends much on the projection.", "r²SCAN puts the empty f levels of La too low, so their share of the lowest empty states can be too high.", "These states are calculated without spin–orbit coupling, which would split Se 4p.", "The remaining notes are on the crystal's structure and ground state.", "r²SCAN can choose the wrong magnetic order, or give one to a crystal that really has none."], "caution": "The crystal's structure or ground state is in some doubt; see the notes after the results.", "values": {"filled_shells": {"La 5d": {"electrons_per_atom": 1.8, "centre_eV": null, "lower_mark_eV": null, "upper_mark_eV": -1.6}, "La 4f": {"electrons_per_atom": 0.2, "centre_eV": -2.2, "lower_mark_eV": -3.9, "upper_mark_eV": -0.6}, "Cu 3d": {"electrons_per_atom": 9.7, "centre_eV": -2.43, "lower_mark_eV": -4.0, "upper_mark_eV": -1.1}, "Ti 3d": {"electrons_per_atom": 2.7, "centre_eV": -2.04, "lower_mark_eV": -5.7, "upper_mark_eV": -0.1}, "Se 4p": {"electrons_per_atom": 4.6, "centre_eV": -3.22, "lower_mark_eV": -4.9, "upper_mark_eV": -1.3}}, "shares_within_0.3_eV_of_the_valence_band_top_percent": {"Ti 3d": 69, "Se 4p": 17, "Cu 3d": 5, "La 5d": 4, "La 4f": 2, "the rest": 3}, "shares_within_0.3_eV_of_the_conduction_band_bottom_percent": {"Ti 3d": 62, "La 5d": 13, "Se 4p": 12, "La 4f": 5, "Cu 3d": 3, "the rest": 4}, "shares_of_the_highest_filled_state_percent": {"Ti 3d": 44, "Se 4p": 36, "Cu 3d": 13, "La 5d": 2, "La 4f": 2, "the rest": 4}, "shares_of_the_lowest_empty_state_percent": {"La 5d": 50, "Ti 3d": 27, "La 4f": 8, "Se 4p": 8, "Cu 3d": 2, "the rest": 5}}, "structure": {"cell": {"a": 4.068, "b": 17.405, "c": 11.926}, "sites": [["La", "4a", 0, 0.1169, 0], ["La", "4a", 0, 0.1266, 0.3851], ["Cu", "4a", 0, 0.4303, 0.2499], ["Ti", "4a", 0, 0.1893, 0.6825], ["Se", "4a", 0, 0.0493, 0.6468], ["Se", "4a", 0, 0.2919, 0.0348], ["Se", "4a", 0, 0.3038, 0.333], ["Se", "4a", 0, 0.3475, 0.6894], ["Se", "4a", 0, 0.499, 0.9215]], "relaxed_in": "r²SCAN", "starting_structure": "a calculated one from the Alexandria database"}, "ground_state": {"method": "r²SCAN", "program": "our DFT code", "energy_above_hull_meV_per_atom": 16, "magnetic_order": "antiferromagnetic"}, "notes_on_the_results": {"notes": ["Part of La 5d lies far down, among the s bands, which pull its lower mark down to −11.6 eV, and can pull its centre too, which comes out at −4.01 eV, so neither is given as a value.", "Energies are from the valence-band top, and states are counted down to −12 eV, or −17 for La 5d, Ti 3d and Se 4p. A shell may have gaps between its marks, so its centre is a mean and needn't be a level. Weight in a distant band can pull a mark far out, and the centre too.", "The remaining notes are on the crystal's structure and ground state.", "Without a U, the gap in r²SCAN of a compound with moments on an open d shell can be several times too narrow."]}, "run_times": {"this_property": ["Our DFT code, r²SCAN single point with density of states (36 atoms, 48 k-points, 245-point k-mesh for the density of states, spin-polarised): 8.9 min on 16 vCPUs (AMD EPYC)."]}}